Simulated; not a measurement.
{"formula": "Sr2Pd3In2", "space_group": "C2/m", "property": "optical response and colour of a metal", "method": {"name": "r²SCAN", "program": "dft", "known_error": "In our tests on 21 metals, its reflectance near 633 nm missed the measured one by 4 percentage points in the median, but by 19 to 28 in copper, TiN and AuAl₂, and in an earlier test by 38 in VN."}, "notes": ["The spectrum is that of independent particles, without local fields or spin–orbit coupling. The free electrons' damping isn't calculated, but taken as 0.1 eV. The transitions between bands are smeared by 0.1 eV, and their lifetimes, which would smooth peaks and dips, are left out.", "A reflectance is a flat surface's at normal incidence, and the colour is that of its mirror reflection in daylight. They and ε are means over polarisations. The film is free-standing and has that mean ε, and the sunlight is AM1.5G. The sphere is far smaller than the wavelength, and a value for a range is a mean over photon energy.", "The lowest plasmon is taken as the first energy at which ε₁ rises through zero with an ε₂ under 2, or under 5 if that zero is sharp. The strongest peak of energy loss can lie far higher. Over 8 eV ε₁ often grazes zero, so the plasmon can be many eV wide, and another zero could have counted. Its energy hasn't been tested against measurement."], "values": {"unscreened_plasma_energy_of_free_electrons_eV": 4.32, "least_unscreened_plasma_energy_over_polarisations_eV": 3.28, "polarisation_of_plasmon_and_onset": "in the direction in which the crystal conducts best", "lowest_plasmon_eV": 10.15, "interband_onset_eV": null, "reflectance_percent": {"450 nm": 50, "550 nm": 51, "633 nm": 59, "650 nm": 61}, "permittivity_at_633_nm": {"ε1": -6.3, "ε2": 9.8}, "interband_ε2": {"0.5 eV": 58, "0.75 eV": 48, "1 eV": 34, "1.25 eV": 25, "1.5 eV": 16, "2 eV": 9.5, "3 eV": 7.7, "5 eV": 3.6}, "plasmonic_quality_−ε1/ε2_at_633_nm": 0.64, "colour_CIELAB": {"L*": 77, "a*": 4, "b*": 2, "C*": 5}, "sunlight_absorbed_by_an_opaque_piece_percent": 36, "daylight_through_a_10_nm_film_percent": 40, "width_of_hyperbolic_range_eV": 0.0, "absorption_of_a_small_sphere_in_water_um2_per_um3": {"400 to 700 nm": 28, "700 to 1350 nm": 5.4}, "mean_interband_ε2_from_800_to_2500_nm": 35}, "structure": {"cell": {"a": 12.265, "b": 4.113, "c": 7.407, "beta": 116.55}, "sites": [["Sr", "4i", 0.3796, 0, 0.2248], ["Pd", "2a", 0, 0, 0], ["Pd", "4i", 0.0966, 0, 0.435], ["In", "4i", 0.3361, 0, 0.7333]], "relaxed_in": "r²SCAN", "starting_structure": "a calculated one from the Alexandria database"}, "ground_state": {"method": "r²SCAN", "program": "dft", "energy_above_hull_meV_per_atom": 109, "magnetic_order": "none"}, "notes_on_the_results": {"notes": ["The free electrons' plasma energy is 4.32 eV (5.0 at 48° from c, 4.5 along b and 3.3 at 22° from a). The plasmon is given for light polarised in the direction in which the crystal conducts best. That polarisation's ε₁ first rises through zero at 5.68 eV, but with an ε₂ of 2.9 that is too damped to count as a plasmon. With such a loss a zero counts only if its width is under a fifth of its energy, and this one's width is 3.73 eV. The lowest zero that is sharp, or has little loss, is the plasmon at 10.15 eV.", "For light polarised in the direction in which the crystal conducts best, the ε₂ of the transitions between bands is already over 1 at 0.3 eV, the lowest energy that is looked at, so no onset is given. A clear window, in which it stays under 1 just above the plasmon, is looked for only where the plasmon lies under 5 eV.", "At 633 nm, by axis, ε is −9.0 + 12i along b, −6.6 + 8.0i at 38° from a and −3.1 + 9.7i at 11° from c. Depending on the polarisation, the reflectance runs from 52 to 65%, a contrast of 13 points.", "The absorption of a small sphere of it in water has no strong, clear peak between 0.5 and 5 eV, but rises to 98 μm² per μm³ by 5 eV. The sphere's plasmon needs ε₁ near −3.5 and a small ε₂.", "From 5.22 eV to 6.27 eV, ε₁ is negative for one polarisation and positive for another, and that is the widest of several such stretches. But to count as hyperbolic it has to be larger in size than ε₂ in both, and no such range is 0.05 eV wide. Within that stretch it comes nearest at 5.62 eV, where ε is −0.88 + 3.1i along b and 0.96 + 3.3i at 6° from c."]}, "run_times": {"this_property": ["r²SCAN single point with independent-particle optics (7 atoms, 450 k-points, 124 bands, k·p interpolation between the k-points): 6.5 min on 4 vCPUs (Intel Xeon)."]}}